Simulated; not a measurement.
{"formula": "ZrMn2", "space_group": "P6_3/mmc", "property": "magnetocrystalline anisotropy and orbital moments", "method": {"name": "r²SCAN with spin–orbit coupling, in the projected form, by second variation, summed by tetrahedra, without the spins' canting", "program": "dft", "known_error": "On 20 ferromagnetic metals in our tests, given their measured structures and orders, it had the measured easy direction for 16 and the anisotropy constant within a factor of two for 10, but another order can reverse its sign. r²SCAN has no unique form for spins that can tilt. On 60 random magnets with small cells, in the DFT code but with smearing, older PAW data and coarser k-meshes, the spin–orbit part in its multicollinear form, which we trust less, differed from the projected form's by a median of 21%, and had the other sign for 6."}, "notes": ["The anisotropy is for 0 K, and includes the dipolar energy. We haven't tested the orbital moments against measurements.", "The remaining notes are on the crystal's structure and ground state.", "A non-collinear magnetic order, of which none was calculated, may be lower.", "r²SCAN can give a metal moments that are too large, or that the real one lacks, and can choose the wrong order.", "r²SCAN's large moments on Mn made several metals' volumes over 5% too large in our tests."], "caution": "The crystal's structure or ground state is in some doubt; see the notes after the results.", "structure": {"cell": {"a": 5.241, "c": 8.384}, "sites": [["Zr", "4f", "1/3", "2/3", 0.069], ["Mn", "2a", 0, 0, 0], ["Mn", "6h", 0.8294, 0.6588, 0.25]], "relaxed_in": "r²SCAN", "starting_structure": "a calculated one from the Materials Project"}, "values": {"anisotropy_constant_MJ_per_m3": 0.57, "anisotropy_energy_meV_per_magnetic_atom": 0.089, "easy_axis": "a", "hard_axis": "c", "direction_is_clear_of_the_k_point_error": true, "orbital_moments_μB": {"spins along a": {"Zr": -0.012, "Mn1": 0.003}, "spins along [120]": {"Zr": -0.009, "Mn1": 0.005}}}, "ground_state": {"method": "r²SCAN", "program": "dft", "energy_above_hull_meV_per_atom": 0, "magnetic_order": "antiferromagnetic"}, "notes_on_the_results": {"notes": ["In the calculated order, spins are opposed in 2/3 of the Mn2–Mn2 pairs at 2.56 Å and in all of the Mn1–Mn2 pairs at 2.61 Å. An element's sites are numbered as they come in the structure. The real crystal's pattern can be another.", "Spin–orbit coupling is added to the collinear state by second variation. In r²SCAN the spin moments within atomic spheres are Zr ±0.31; Mn1 ±3.41; Mn2 ±3.34 and ±3.24 μB. The magnetic atoms are taken to be those of Mn1 and Mn2.", "The easiest direction is a. Spins along [120] cost 0.089 meV per magnetic atom more, and along c, the hardest, 0.094. The barrier between the first two is K = 0.57 MJ/m³, to within about 0.01 from the k-points and how they are summed. The order has less symmetry than the crystal, and this is for the domain whose spins are reversed by the shortest step along [110] and kept by that along a.", "In meV per magnetic atom, the energy along [120] less that along a is made of +0.043 from spin–orbit coupling in second variation with smearing, −0.003 from removing the smearing and +0.049 from the dipolar fields between the atoms (without a sample's shape). Half the change in each element's spin–orbit energy is Zr +0.015, Mn +0.028. That splits what two elements cause together equally between them, and would add up to the first part if second order were exact.", "Orbital moments are means over a site's atoms, projected on orthogonalised (Löwdin) atomic orbitals, in second variation, and positive where parallel to the atom's spin.", "The dipolar part is summed over the spin density of the run without spin–orbit coupling. It leaves out each atom's field on itself, taking an atom to be all the points that lie nearest to it. With touching spheres as the atoms, it would be +0.048 meV per magnetic atom, in place of +0.049.", "In its projected form, r²SCAN sees the spin density only along the direction that is being tested, so a tilt of the spins away from that direction has no exchange field. Symmetry lets the spins cant when they lie along some of these directions. The projected form leaves out the energy of that canting, which can exceed the whole anisotropy, and reverse its sign.", "The finest k-mesh has 864 points. The directions' energies are summed on it by tetrahedra, which have no smearing but converge more slowly with the k-mesh. The density, the spin and orbital moments and the elements' shares have a Gaussian smearing of 0.1 eV. The PAW data and the cutoff, of 528 eV, are the defaults of the DFT code.", "The remaining notes are on the crystal's structure and ground state.", "In its magnetic order, a distortion strains the crystal by up to 1.3% and shifts atoms by up to 0.08 Å, which is averaged out in the structure that is given."]}, "run_times": {"this_property": ["r²SCAN single point (24 atoms, 108 k-points, spin-polarised): 75 s on 8 vCPUs (Intel Xeon).", "NumPy and SciPy, dipolar sum over the spin density: 17 s on 8 vCPUs (Intel Xeon).", "r²SCAN single point with force-theorem magnetic anisotropy, continued from the converged state (24 atoms, 108 k-points, 864-point k-mesh for the non-self-consistent bands, spin-polarised): 22 min on 8 vCPUs (Intel Xeon).", "Together these used 3.2 vCPU-hours."]}}